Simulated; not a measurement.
{"formula": "Zr4PSe5", "space_group": "C2/m", "property": "vacancy", "of": {"defect": "P vacancy", "charge": 0}, "method": {"name": "r²SCAN supercell, relaxed in a fixed cell", "program": "dft", "known_error": "In 25 pure metals the vacancy's energy was 0.3 eV from the measured one on average and up to 1.1 eV off; no alloy or metallic compound was checked, and of magnetic compounds only two oxides, whose O vacancies were 0.3 and 0.9 eV too high."}, "notes": ["It is in a supercell of 60 atoms that repeats every 11.3 Å.", "In the compound the chemical potential of P is at most its element's, and wherever it is lower, the vacancy costs less by as much."], "structure": {"cell": {"a": 16.545, "b": 3.764, "c": 7.622, "beta": 102.28}, "sites": [["Zr", "4i", 0.1591, 0, 0.0794], ["Zr", "4i", 0.4993, 0, 0.7658], ["P", "2a", 0, 0, 0], ["Se", "2c", 0, 0, 0.5], ["Se", "4i", 0.3301, 0, 0.177], ["Se", "4i", 0.3341, 0, 0.6689]], "relaxed_in": "r²SCAN", "starting_structure": "a calculated one from the Alexandria database"}, "values": {"formation_energy_with_its_atom_put_in_its_element_eV": 4.0, "the_same_with_no_atom_moved_eV": 4.7, "element_as": "black P (space group Cmce; measured enthalpies usually start from red P or else from white P, which lies higher)", "change_of_net_moment_muB": 0.0}, "ground_state": {"method": "r²SCAN", "program": "dft", "energy_above_hull_meV_per_atom": 32, "magnetic_order": "none"}, "notes_on_the_results": {"notes": ["Relaxing moves the nearest atoms: 6 Zr by 0.25 Å outwards on average.", "A learned potential (PET-OMat) gave DFT its first guess, and found no other low minimum by pushing the atoms around this vacancy."]}, "run_times": {"this_property": ["The learned potential PET-OMat, relaxations of a supercell with a vacancy (59 atoms, 1 defect position): 30 s on 16 vCPUs (Intel Xeon).", "r²SCAN relaxation in a fixed cell, 2 runs (16 k-points): 28 s (60 atoms, 7 steps) and 1.7 min (59 atoms, 6 steps) on 16 vCPUs.", "r²SCAN single point, 5 runs: from 16 s (59 atoms, 16 k-points) to 2.1 min (59 atoms, 100 k-points) on 16 vCPUs, summing to 5.3 min.", "r²SCAN single point (10 atoms, 96 k-points): 10 s on 4 vCPUs (AMD EPYC).", "Together these used 2.1 vCPU-hours.", "Its runs, timed or not, include those on the perfect crystal, but not any shared ones behind its element's energy."]}}